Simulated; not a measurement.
{"formula": "Y3PuS6", "space_group": "P2_1/m", "property": "electric field gradients and quadrupole couplings", "method": {"name": "r²SCAN", "program": "dft", "known_error": "In our tests on 74 crystals, none a known magnet or with a U, 83 quadrupole couplings lay typically 10% from the measured ones, but small ones can be far off, and in four salts with nearly degenerate d orbitals Fe's Mössbauer splittings were mostly 1.6 to 3 times too large."}, "notes": ["The gradients are for atoms at rest. Vzz is the tensor's principal value of largest size. A coupling is the size of eQVzz/h, for the isotope's tabulated quadrupole moment Q (Stone, IAEA, INDC(NDS)-0833, 2021). A site's number counts its element's sites in the structure's order.", "Spin–orbit coupling is left out, which can move the gradients at and beside Pu. In our tests it moved some heavy elements' by next to nothing, and Bi's in Bi₂Se₃ by over half.", "The gradients are those of the magnetic state, whose order, uneven filling of the orbitals or slight distortion can give a site a gradient or an asymmetry that the structure's symmetry forbids. Where it makes a site's atoms differ, the largest is given. An NQR line leaves out the hyperfine field of that order, which would split it.", "The remaining notes are on the crystal's structure and ground state.", "A partly filled 5f shell has several states in r²SCAN, and a calculation can end in one that is up to 0.1 eV per atom above the lowest, with another gap and another ranking of the magnetic orders.", "r²SCAN puts the filled 5f levels of plutonium too high and the empty ones too low, so the real gap may be much wider than r²SCAN's.", "With spin–orbit coupling a gap in r²SCAN is usually too narrow, so it needn't be nearer the real one than the gap without.", "r²SCAN can choose the wrong magnetic order, or give one to a crystal that really has none."], "caution": "Some of these results are doubtful; see the notes after them.", "structure": {"cell": {"a": 11.057, "b": 3.979, "c": 11.306, "beta": 108.54}, "sites": [["Y", "2e", 0.063, 0.25, 0.1671], ["Y", "2e", 0.3401, 0.25, 0.9158], ["Y", "2e", 0.8193, 0.25, 0.4961], ["Pu", "2e", 0.4509, 0.25, 0.3102], ["S", "2e", 0.023, 0.25, 0.3878], ["S", "2e", 0.1027, 0.25, 0.9379], ["S", "2e", 0.3836, 0.25, 0.5389], ["S", "2e", 0.5821, 0.25, 0.9038], ["S", "2e", 0.6926, 0.25, 0.2486], ["S", "2e", 0.7592, 0.25, 0.7257]], "relaxed_in": "r²SCAN", "starting_structure": "a calculated one from the Alexandria database"}, "values": {"sites": {"Y1": {"Vzz_1e21_V_per_m2": -3.08, "asymmetry": 0.89}, "Y2": {"Vzz_1e21_V_per_m2": 2.43, "asymmetry": 0.39}, "Y3": {"Vzz_1e21_V_per_m2": -4.46, "asymmetry": 0.03}, "Pu": {"Vzz_1e21_V_per_m2": null}, "S1": {"Vzz_1e21_V_per_m2": 1.13, "asymmetry": 0.03, "Vzz_axis": "at 80° to its shortest bond (to Y)", "isotope": "33S", "quadrupole_coupling_size_MHz": 1.9, "highest_NQR_line_MHz": 0.95}, "S2": {"Vzz_1e21_V_per_m2": 0.82, "asymmetry": 0.42, "Vzz_axis": "at 46° to its shortest bond (to Y)", "isotope": "33S", "quadrupole_coupling_size_MHz": 1.38, "highest_NQR_line_MHz": 0.71}, "S3": {"Vzz_1e21_V_per_m2": -2.06, "asymmetry": 0.02, "Vzz_axis": "towards a neighbouring Pu", "isotope": "33S", "quadrupole_coupling_size_MHz": 3.46, "highest_NQR_line_MHz": 1.73}, "S4": {"Vzz_1e21_V_per_m2": -3.49, "asymmetry": 0.02, "Vzz_axis": "towards a neighbouring Y", "isotope": "33S", "quadrupole_coupling_size_MHz": 5.85, "highest_NQR_line_MHz": 2.93}, "S5": {"Vzz_1e21_V_per_m2": -1.69, "asymmetry": 0.91, "Vzz_axis": "along b", "isotope": "33S", "quadrupole_coupling_size_MHz": 2.84, "highest_NQR_line_MHz": 1.6}, "S6": {"Vzz_1e21_V_per_m2": -2.5, "asymmetry": 0.24, "Vzz_axis": "along c", "isotope": "33S", "quadrupole_coupling_size_MHz": 4.2, "highest_NQR_line_MHz": 2.12}}}, "ground_state": {"method": "r²SCAN", "program": "dft", "energy_above_hull_meV_per_atom": 3, "magnetic_order": "antiferromagnetic", "kind_of_order_is_decided_in_this_method": false}, "notes_on_the_results": {"notes": ["In 10²¹ V/m², Vzz comes out as +10.4 (asymmetry 0.14) at Pu. That isn't given as a value, since the f shell may be partly filled, and this calculation can't be relied on for which of its orbitals are filled.", "By Löwdin's projections, S3's p orbital along the axis of Vzz holds 1.58 electrons, and the two across it 1.55 each on average; S4's p orbital along the axis of Vzz holds 1.63 electrons, and the two across it 1.57 each on average; S6's p orbital along the axis of Vzz holds 1.62 electrons, and the two across it 1.57 each on average. These counts move charge from anions to cations, so they compare only between sites with like neighbours, and to about 0.03 electron. In our tests an imbalance of under 0.2 electron followed the gradient poorly.", "Where the asymmetry is near 1, Vzz's sign and axis say little.", "The remaining notes are on the crystal's structure and ground state.", "The ground state's moments on plutonium are the spins alone, without the orbital moments that spin–orbit coupling brings. The real moments on plutonium, and their order, may be quite different, or they may vanish.", "The magnetic order is undecided, since the lowest states are too close to rank with confidence.", "The gap depends on the order: in r²SCAN and on the same k-points, another state, with a net moment of 5.0 μB per formula unit, has a gap that is 0.11 eV narrower.", "The ground state's band edges weren't searched for again with spin–orbit coupling, so its gap with that may be too wide."]}, "run_times": {"this_property": ["r²SCAN single point with electric field gradients (40 atoms, 40 k-points, spin-polarised): 3.8 min on 16 vCPUs (Intel Xeon).", "r²SCAN single point (40 atoms, 40 k-points, spin-polarised): 7.8 min on 16 vCPUs (Intel Xeon).", "Together these used 3.1 vCPU-hours."]}}